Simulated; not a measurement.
{"series": "Reduction of M(III) with 5 × ammonia, at a net charge of +3, to M(II), with no proton", "what_changes": "the element M", "about": "These values are gathered from the members' own records, and the series may have further members that aren't given here. A pair of members is compared in the methods that have both. The methods disagree on it if two put it in opposite orders, each by more than any stated margin, and it's otherwise too close to tell if one is within that margin. Signs are counted likewise. A percentage is null where the mean size is within the margin. Agreement between methods doesn't show that they're right.", "quantities": [{"quantity": "standard potential against the hydrogen electrode, in V, with 12 outer waters", "methods_and_checks": ["Single points in def2-TZVPD and SMD water, with any CCSD(T) in a local approximation (DLPNO) and near its basis limit, on B3LYP-D4's structures and vibrations of the lowest forms that a learned potential proposed, at 25 °C. Any CCSD(T) has ωB97M-V's outer waters. All methods share their arrangements, which scatter by about 6 kJ/mol a solute, so small differences between members may be chance. Against 76 potentials that were measured, or follow from measured constants, ωB97M-V's values with 12 outer waters were 0.20 V off on average (34% of their mean size), with a mean error of +0.12. The other methods' average misses were: PBE0-D3(BJ) 0.19, r²SCAN-D4 0.31, CCSD(T) 0.08 (on 12). Between like-charged cases that differ only in the ion or the ligand, the 104 changes were off by 35% of their measured mean size, and 96% of the 83 of 0.2 V or more had the right sign. Within one oxidation state, the 46 changes were off by 14% of their measured mean size, and 100% of the 35 of 0.2 V or more had the right sign. The check of ωB97M-V, whose marks were 0.3 V, 50% and 85%, was passed."], "members": [{"member": "Mn", "note": "[Mn(NH₃)₅(H₂O)]³⁺ + e⁻ ⇌ [Mn(NH₃)₅(H₂O)]²⁺.", "ωB97M-V": 0.88, "PBE0-D3(BJ)": 0.85, "r²SCAN-D4": 0.4}, {"member": "Fe", "note": "[Fe(NH₃)₅(H₂O)]³⁺ + e⁻ ⇌ [Fe(NH₃)₅(H₂O)]²⁺.", "ωB97M-V": 0.84, "PBE0-D3(BJ)": 1.02, "r²SCAN-D4": 0.2}, {"member": "Co", "note": "[Co(NH₃)₅(H₂O)]³⁺ + e⁻ ⇌ [Co(NH₃)₅(H₂O)]²⁺.", "ωB97M-V": 0.5, "PBE0-D3(BJ)": 0.72, "r²SCAN-D4": -0.13}, {"member": "Ni", "note": "[Ni(NH₃)₅(H₂O)]³⁺ + e⁻ ⇌ [Ni(NH₃)₅(H₂O)]²⁺.", "ωB97M-V": 1.65, "PBE0-D3(BJ)": 1.63, "r²SCAN-D4": 1.07}, {"member": "Cu", "note": "[Cu(NH₃)₅(H₂O)]³⁺ + e⁻ ⇌ [Cu(NH₃)₅]²⁺ + H₂O.", "ωB97M-V": 2.08, "PBE0-D3(BJ)": 1.98, "r²SCAN-D4": 1.33}, {"member": "Ru", "note": "[Ru(NH₃)₅(H₂O)]³⁺ + e⁻ ⇌ [Ru(NH₃)₅(H₂O)]²⁺.", "ωB97M-V": 0.23, "PBE0-D3(BJ)": 0.11, "r²SCAN-D4": -0.1}], "agreement": {"margin": 0.05, "all methods": {"on_each_member's_sign": {"agree": 4, "disagree": 2}, "on_each_pair's_order": {"agree": 13, "disagree": 1, "too_close_to_tell": 1}}, "PBE0-D3(BJ) against ωB97M-V": {"on_each_member's_sign": {"agree": 6, "disagree": 0}, "on_each_pair's_order": {"agree": 14, "disagree": 0, "too_close_to_tell": 1}, "mean_difference": 0.0217, "mean_absolute_difference_as_percent_of_the_mean_size": 10.8, "mean_absolute_difference_in_changes_between_members_as_percent_of_their_mean_size": 20.0}, "r²SCAN-D4 against ωB97M-V": {"on_each_member's_sign": {"agree": 4, "disagree": 2}, "on_each_pair's_order": {"agree": 13, "disagree": 0, "too_close_to_tell": 2}, "mean_difference": -0.568, "mean_absolute_difference_as_percent_of_the_mean_size": 55.2, "mean_absolute_difference_in_changes_between_members_as_percent_of_their_mean_size": 20.6}}}, {"quantity": "standard potential against the hydrogen electrode, in V, with no outer waters", "methods_and_checks": ["Single points in def2-TZVPD and SMD water, with any CCSD(T) in a local approximation (DLPNO) and near its basis limit, on B3LYP-D4's structures and vibrations of the lowest forms that a learned potential proposed, at 25 °C. Each species' form was chosen by ωB97M-V, allowing for outer waters, and so needn't be its lowest without them, or in another method. Against 76 potentials that were measured, or follow from measured constants, ωB97M-V's values with no outer waters were 0.47 V off on average (83% of their mean size), with a mean error of +0.43. The other methods' average misses were: PBE0-D3(BJ) 0.36, r²SCAN-D4 0.27, LC-ωPBE-D3(BJ) 0.44, CCSD(T) 0.29 (on 12). Between like-charged cases that differ only in the ion or the ligand, the 104 changes were off by 29% of their measured mean size, and 99% of the 83 of 0.2 V or more had the right sign. Within one oxidation state, the 46 changes were off by 18% of their measured mean size, and 100% of the 35 of 0.2 V or more had the right sign. The check of ωB97M-V, whose marks were 0.3 V, 50% and 85%, was missed."], "members": [{"member": "Mn", "note": "[Mn(NH₃)₅(H₂O)]³⁺ + e⁻ ⇌ [Mn(NH₃)₅(H₂O)]²⁺.", "ωB97M-V": 1.28, "PBE0-D3(BJ)": 0.96, "r²SCAN-D4": 0.56, "LC-ωPBE-D3(BJ)": 0.98}, {"member": "Fe", "note": "[Fe(NH₃)₅(H₂O)]³⁺ + e⁻ ⇌ [Fe(NH₃)₅(H₂O)]²⁺.", "ωB97M-V": 1.27, "PBE0-D3(BJ)": 1.23, "r²SCAN-D4": 0.48, "LC-ωPBE-D3(BJ)": 1.02}, {"member": "Co", "note": "[Co(NH₃)₅(H₂O)]³⁺ + e⁻ ⇌ [Co(NH₃)₅(H₂O)]²⁺.", "ωB97M-V": 0.97, "PBE0-D3(BJ)": 0.9, "r²SCAN-D4": 0.1, "LC-ωPBE-D3(BJ)": 0.63}, {"member": "Ni", "note": "[Ni(NH₃)₅(H₂O)]³⁺ + e⁻ ⇌ [Ni(NH₃)₅(H₂O)]²⁺.", "ωB97M-V": 1.96, "PBE0-D3(BJ)": 1.66, "r²SCAN-D4": 1.13, "LC-ωPBE-D3(BJ)": 1.57}, {"member": "Cu", "note": "[Cu(NH₃)₅(H₂O)]³⁺ + e⁻ ⇌ [Cu(NH₃)₅]²⁺ + H₂O.", "ωB97M-V": 2.55, "PBE0-D3(BJ)": 2.21, "r²SCAN-D4": 1.6, "LC-ωPBE-D3(BJ)": 2.36}, {"member": "Ru", "note": "[Ru(NH₃)₅(H₂O)]³⁺ + e⁻ ⇌ [Ru(NH₃)₅(H₂O)]²⁺.", "ωB97M-V": 0.48, "PBE0-D3(BJ)": 0.15, "r²SCAN-D4": -0.03, "LC-ωPBE-D3(BJ)": 0.1}], "agreement": {"margin": 0.05, "all methods": {"on_each_member's_sign": {"agree": 5, "disagree": 0, "too_close_to_tell": 1}, "on_each_pair's_order": {"agree": 14, "disagree": 1}}, "PBE0-D3(BJ) against ωB97M-V": {"on_each_member's_sign": {"agree": 6, "disagree": 0}, "on_each_pair's_order": {"agree": 14, "disagree": 0, "too_close_to_tell": 1}, "mean_difference": -0.233, "mean_absolute_difference_as_percent_of_the_mean_size": 16.5, "mean_absolute_difference_in_changes_between_members_as_percent_of_their_mean_size": 17.3}, "r²SCAN-D4 against ωB97M-V": {"on_each_member's_sign": {"agree": 5, "disagree": 0, "too_close_to_tell": 1}, "on_each_pair's_order": {"agree": 14, "disagree": 0, "too_close_to_tell": 1}, "mean_difference": -0.778, "mean_absolute_difference_as_percent_of_the_mean_size": 54.9, "mean_absolute_difference_in_changes_between_members_as_percent_of_their_mean_size": 20.2}, "LC-ωPBE-D3(BJ) against ωB97M-V": {"on_each_member's_sign": {"agree": 6, "disagree": 0}, "on_each_pair's_order": {"agree": 14, "disagree": 0, "too_close_to_tell": 1}, "mean_difference": -0.308, "mean_absolute_difference_as_percent_of_the_mean_size": 21.7, "mean_absolute_difference_in_changes_between_members_as_percent_of_their_mean_size": 10.7}}}]}